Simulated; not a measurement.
{"formula": "Rb2K2OI2", "space_group": "I4/mmm", "property": "point defect", "of": {"defect": "F on O's site"}, "method": {"name": "HSE06 supercell at one k-point, with the atoms held where r²SCAN+rVV10 left them after a search in PBEsol, and corrected for its size", "program": "VASP 6.6.1, with our DFT code for the band gap and the permittivities, and pydefect 0.10.1 for the correction"}, "notes": ["Charges from +1 to −1 were calculated, in a supercell of 56 atoms whose images lie 10.6 Å apart. There, at one mean-value k-point, away from Γ, VASP relaxed ten defect structures with PBEsol, and then, with r²SCAN+rVV10, the best at each charge that the defect held. A relaxation stops, often at its first step in the second functional, once it is predicted to gain under 4 meV more in the first or 8 meV in the second, and that gain is counted. One that runs out of steps may have up to 50 meV left. The size correction (after Kumagai and Oba) uses a static permittivity of 5.6 to 6.0 by axis.", "Only the nearest neighbours are listed, so longer bonds may be left out.", "The remaining notes are on the crystal's structure and ground state.", "The gap in r²SCAN+rVV10 is typically 20 to 30% too narrow, by our tests."], "caution": "Some of these results are doubtful; see the notes after them.", "structure": {"cell": {"a": 5.289, "c": 17.948}, "sites": [["Rb", "4e", 0, 0, 0.1495], ["K", "4c", 0, 0.5, 0], ["O", "2a", 0, 0, 0], ["I", "4e", 0, 0, 0.3583]], "relaxed_in": "r²SCAN+rVV10", "starting_structure": "a calculated one, made by putting other elements into a structure from the Materials Project or the Crystallography Open Database and relaxing it with the learned potential PET-OMat"}, "values": {"host_band_gap_eV": 2.44, "stable_charges": [1, 0], "further_charges_may_be_stable": true, "transition_levels": [{"charges": "+1/0", "above_valence_band_eV": 2.3, "below_conduction_band_eV": 0.14, "kind": "shallow donor"}]}, "ground_state": {"method": "r²SCAN+rVV10", "program": "our DFT code", "energy_above_hull_meV_per_atom": 0, "magnetic_order": "none"}, "notes_on_the_results": {"notes": ["VASP then ran HSE06 on two of the defect's structures and on the perfect cell, with the atoms held. Those are the states that were stable in r²SCAN or might become so, and the hybrid hasn't tested any other charge. The valence-band top is the perfect cell's highest level, moved by r²SCAN's step from its k-point to the true top, and the gap of 2.4 eV is HSE06's by our DFT code. These values leave out spin–orbit coupling, which hardly changes the ground state's gap.", "As the Fermi level rises through the gap, the defect's charge goes from +1 to 0. (+1/0) is shallow: no deeper state of its electron was found, and a hydrogen-like model with a calculated band mass of 0.35 free-electron masses binds it by roughly 0.14 eV. No negative state was found to be stable in the gap.", "Counting from the valence-band top, the study from r²SCAN+rVV10's energies, in the same gap, has (+1/0) shallow, about 0.14 eV from the conduction-band bottom by a hydrogen-like model.", "At a charge of +1, it has 4 K at 2.74 Å and 2 Rb at 2.86 to 2.91 Å, where O had 4 K at 2.64 Å and 2 Rb at 2.68 Å.", "At a charge of −1 the extra electrons spread widely from each of the search's usual starting structures that settled in PBEsol, whose conduction band lies too low. So four distorted starting structures were relaxed again at a k-point where that band lies 0.77 eV higher. None gave a settled structure with those electrons localised in the gap. A DX centre isn't ruled out.", "A shallow level's depth isn't the hybrid's own, since the model takes its mass and permittivity from the study in r²SCAN. HSE06 often makes so wide a gap too narrow, by a few tenths of an eV or, in the widest, by over 2 eV, so levels may lie further from one edge or both than is given, and one just inside the true gap may be missed."], "on_the_method": {"known_error": "Twenty donors' levels were 0.13 eV from measured ones on average, but the eight deeper than 0.1 eV were 0.3 off and the worst 1.2."}}, "run_times": {"this_property": ["Our DFT code, r²SCAN single point, 2 runs (7 atoms): 6 s (147 k-points) and 7 s (36 k-points) on 4 vCPUs.", "Our DFT code, r²SCAN single point with band energies, 3 runs (7 atoms): from 5 s (36 k-points, bands at 4 k-points) to 11 s (72 k-points, bands at 4 k-points) on 4 vCPUs, summing to 27 s.", "Our DFT code, HSE06 single point (7 atoms, 75 k-points): 34 s on 16 vCPUs (Intel Xeon).", "Our DFT code, r²SCAN DFPT Γ-point phonons, permittivity and Born charges with their ground state (7 atoms, 75 k-points, further k-points of its own for the field's response): 29 s on 16 vCPUs (Intel Xeon).", "pydefect, finite-size charge corrections, 11 runs: 1 to 3 s each on 4 vCPUs (AMD EPYC), summing to 24 s.", "Its runs, timed or not, include those on the perfect crystal, and the semilocal search for the defect's structures."]}}